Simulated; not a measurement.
{"formula": "TbCmV2O8", "space_group": "I-4m2", "property": "relaxed structure and formation energy", "method": {"name": "r²SCAN", "program": "our DFT code", "known_error": "On compounds of Pa to Cm in our tests, with or without rVV10, it missed over 50 measured formation enthalpies by 0.07 to 0.08 eV per atom and 147 volumes by 2.2% on average."}, "notes": ["DFT took every step of the relaxation. No distortion of lower symmetry was looked for, except any that an order of spins or orbitals brings, so the crystal may be unstable against one.", "The values with spin–orbit coupling rest on a further run, with no atom moved and the spins started along c. All the others leave it out.", "The hull is built from a list of measured and predicted phases of these elements, in the same method. Most of those were relaxed by a learned potential and then loosely by DFT, which in a few left the potential's cell as it was.", "The density takes Cm's mass number as 247.", "A label such as V1 counts that element's sites, in the structure's order.", "Our list of phases has no other structure of this formula, so none was compared.", "Nearly all the compounds of Cm from which the hull is built are copies of like elements' compounds, so a missing competing phase is likelier than usual.", "Tb is calculated as trivalent, with its 4f electrons held in the core, so their moment and levels are left out. Its PAW file is pslibrary's, regenerated with an added f projector that was set by agreement with VASP.", "Holding 4f in the core leaves false steps in formation energy from one lanthanide to the next. In our tests against measurement, and relative to La₂O₃, the sesquioxides in plain r²SCAN are bound too weakly by 0.4 eV for each Pr, 0.25 for Nd and 0.1 for Sm, and too strongly by up to 0.1 for Tb to Er and 0.2 for Tm. Gd's and Lu's, with 4f in the valence, are 0.15 and 0.2 too weak on that scale. The steps are smaller in alloys. The energy above the hull mostly cancels these steps. A frozen 4f shell overstates the lanthanides' contraction. In our r²SCAN tests against measured cells, insulators' volumes were typically 2% too large with Pr or Nd and 1 to 2% too small with Dy to Tm, against 0.5% too large with Y, La or Lu. Tb's filled 4f level can really lie above the anions' bands, and narrow the gap greatly. Tb₂O₃'s measured optical gap is 3.8 eV (quoted by Gillen et al., arXiv:1208.0503), while in our test HSE06 gave 5.1 with Tb's 4f shell frozen.", "Curium has no stable isotope, so this crystal is radioactive.", "The formation energy isn't corrected for spin–orbit coupling.", "The gap in r²SCAN is usually too narrow, unless a real 4f level lies inside it.", "With spin–orbit coupling a gap in r²SCAN is usually too narrow, so it needn't be nearer the real one than the gap without.", "Its values with spin–orbit coupling are our DFT code's without it, plus the changes that VASP finds in r²SCAN, since our DFT code can't add it with our PAW files that hold 4f electrons in the core.", "r²SCAN can choose the wrong magnetic order, or give one to a crystal that really has none."], "caution": "Some of these results are doubtful; see the notes after them.", "structure": {"cell": {"a": 7.23, "c": 6.349}, "sites": [["Tb", "2a", 0, 0, 0], ["Cm", "2c", 0, 0.5, 0.25], ["V", "2b", 0, 0, 0.5], ["V", "2d", 0, 0.5, 0.75], ["O", "8i", 0.1799, 0, 0.6742], ["O", "8i", 0.3155, 0, 0.0813]], "relaxed_in": "r²SCAN", "before_relaxation": {"source": "a guess, made by putting other elements into another crystal's structure, with its cell estimated from like compounds, by learned potentials and a fit to DFT's volumes", "space_group": "I-4m2", "cell": {"a": 7.302, "c": 6.415}, "sites": [["Tb", "2a", 0, 0, 0], ["Cm", "2c", 0, 0.5, 0.25], ["V", "2b", 0, 0, 0.5], ["V", "2d", 0, 0.5, 0.75], ["O", "8i", 0.1827, 0, 0.6759], ["O", "8i", 0.3156, 0, 0.0763]]}}, "values": {"formation_energy_eV_per_atom": -3.237, "energy_above_hull_meV_per_atom": 4, "band_gap_eV": 2.49, "gap_is_direct": true, "least_direct_gap_eV": 2.49, "density_g_per_cm3": 6.36, "volume_Å3_per_atom": 13.83, "magnetic_order_without_4f_moments": "ferromagnetic", "kind_of_order_is_decided_in_this_method": false, "net_moment_without_4f_moments_μB_per_formula_unit": 7.0, "band_gap_with_spin_orbit_eV": 1.86, "dimensions_of_bonding": 3, "is_polar": false, "nearest_neighbours_Å": {"V–O": 1.71, "Tb–O": 2.34, "Cm–O": 2.36}, "neighbours": {"Tb": "8 O (4 at 2.34 and 4 at 2.44 Å) [distorted TbO₈ triangular dodecahedron]", "Cm": "8 O (4 at 2.36 and 4 at 2.49 Å)", "V1": "4 O at 1.71 Å [VO₄ tetrahedron, angles 99 to 115°]", "V2": "4 O at 1.71 Å [VO₄ tetrahedron, angles 102 to 113°]", "O1": "1 V at 1.71 Å, 1 Cm at 2.36 Å and 1 Tb at 2.44 Å", "O2": "1 V at 1.71 Å, 1 Tb at 2.34 Å and 1 Cm at 2.49 Å"}, "shortest_distances_of_other_pairs_Å": {"Tb–V": 3.17, "Cm–V": 3.17, "Tb–Cm": 3.95, "V–V": 3.95}, "lowest_mixture_of_other_formulas": [{"formula": "CmVO4", "space_group": "I4_1/amd", "share_of_atoms": 0.5, "formation_energy_eV_per_atom": -3.172, "structure_is_by_analogy": true}, {"formula": "TbVO4", "space_group": "I4_1/amd", "share_of_atoms": 0.5, "formation_energy_eV_per_atom": -3.31, "structure_is_from": "the Materials Project"}], "energy_above_that_mixture_meV_per_atom": 4}, "notes_on_the_results": {"notes": ["Another state ties with parallel spins, which are shown by convention.", "Through its 8 O, Tb shares edges with 4 Cm and 2 V, and corners with 4 V. Through its 8 O, Cm shares edges with 4 Tb and 2 V, and corners with 4 V. Through its 4 O, V1 shares edges with 2 Tb, and corners with 4 Cm. Through its 4 O, V2 shares edges with 2 Cm, and corners with 4 Tb.", "The formation energy is relative to hcp Tb (taken without spin, though weak 5d moments would lower that metal by about 20 meV per atom in r²SCAN with 4f frozen), antiferromagnetic distorted double hcp Cm, bcc V and O₂ molecules.", "The relaxed crystal is itself among the listed phases, one built by analogy with a form of GdYV₂O₈.", "The magnetic order is undecided, since the lowest states are too close to rank with confidence.", "The gap depends on the order: in r²SCAN and on the same k-points, another state, with opposed spins and no net moment, has a gap that is 0.11 eV wider.", "The band gap is direct, at Γ. Both edges of the gap belong to the majority spin. The valence bands are as high at the zone-boundary point k = (1, 0, 0), to within 0.01 eV. Here k is in the reciprocal axes of the conventional cell.", "In VASP's r²SCAN, the gap with spin–orbit coupling is 1.57 eV, against 2.21 eV without it. Its band edges weren't searched for again with spin–orbit coupling, so its gap with that may be too wide."]}, "run_times": {"relaxation_and_ground_state": ["Our DFT code, r²SCAN single point, 8 runs (spin-polarised): from 11 s (12 atoms, 32 k-points, light settings) to 85 s (12 atoms, 256 k-points) on 4 vCPUs, summing to 6.5 min.", "Our DFT code, r²SCAN single point, 2 runs (spin-polarised): 92 s (24 atoms, 128 k-points) and 95 s (48 atoms, 4×4×4 k-mesh) on 16 vCPUs (Intel Xeon).", "Our DFT code, r²SCAN relaxation (12 atoms, 4×4×4 k-mesh, spin-polarised, 6 steps): 2.5 min on 4 vCPUs (Intel Xeon).", "Our DFT code, r²SCAN single point with band energies (12 atoms, 256 k-points, bands at 60 k-points, spin-polarised): 30 s on 16 vCPUs (Intel Xeon).", "Our DFT code, r²SCAN single point with band energies (12 atoms, 256 k-points, bands at 19 k-points, spin-polarised): 1.9 min on 4 vCPUs (Intel Xeon)."]}}